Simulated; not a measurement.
{"title": "On α-AlF₃(01-12) at its fivefold site, one Al atom takes 3 NMe₂ in exchange for the surface's halide", "sort": "ligand exchange", "process": "A model of a step in thermal atomic layer etching. Materials and reagents are varied systematically, so this pair needn't be a known or workable etch.", "surface": "α-AlF₃(01-12) at its fivefold site. The reacting atom is one of the top Al atoms, chosen for its low coordination. It starts with 5 F as neighbours, of which no F is terminal.", "notation": "Each energy is that of its equation's right side less the left, so it's negative where energy is released. What isn't in square brackets is a gas. NMe₂ is dimethylamide.", "series": [{"series": "On fluorides and fluorinated surfaces, a metal atom takes 3 NMe₂ in exchange for the surface's halide", "what_changes": "the surface", "here": "α-AlF₃(01-12) at its fivefold site"}, {"series": "On surfaces of AlF₃, a metal atom takes 3 NMe₂ in exchange for the surface's halide", "what_changes": "the face or the site", "here": "α-AlF₃(01-12) at its fivefold site"}, {"series": "On the fivefold site of the (01-12) face of a trifluoride of corner-sharing octahedra, a metal atom takes 3 NMe₂ in exchange for the surface's halide", "what_changes": "the compound", "here": "AlF₃"}, {"series": "On α-AlF₃(01-12) at its fivefold site, one Al atom takes 3 of an anionic ligand in exchange for the surface's halide", "what_changes": "the ligand", "here": "NMe₂"}, {"series": "On α-AlF₃(01-12) at its fivefold site, one Al atom takes one NMe₂ after another", "what_changes": "their number", "here": 3}, {"series": "On fluorides and fluorinated surfaces, a metal atom takes as many NMe₂ as its valence", "what_changes": "the surface", "here": "α-AlF₃(01-12) at its fivefold site"}], "method": {"slab": "The slab was cut from the crystal, at r²SCAN+rVV10's lattice, as a stoichiometric and nonpolar one whose ending the learned potential PET-MAD chose. Both its sides were relaxed in r²SCAN+rVV10 before its lowest atoms were held. For this record DFT relaxed all but the 56 held atoms of the slab's 192 (Al₄₈F₁₄₄), in a periodic cell of 13.87 by 13.87 Å at 88° (1.92 nm²) that is 30 Å high.", "dft": "Plane-wave PAW DFT in our DFT code, with a cutoff of 570 eV (around which the plane waves fade out), the Γ point alone, Gaussian smearing of 0.02 eV and a dipole correction. Each gas is one molecule in a box, at the same cutoff. Structures were converged on r²SCAN+rVV10's own forces, to 0.03 eV/Å unless a doubt says otherwise, by our optimiser, in which a learned potential only chooses the next point. Each energy is then a single point with a search for lower electronic states, magnetic ones included. The values in HSE06-D3(BJ), rev-vdW-DF2, RPBE and ωB97M-V are such single points on r²SCAN+rVV10's structures, and not those methods' own minima or saddles. RPBE has no dispersion term, so can put a state that dispersion binds, as it does a large adsorbed molecule, far too high.", "search": "Each changed surface was searched with the potential PET-MAD-S 1.6, learned from r²SCAN without spin, with D3(BJ) added, in 432 to 576 relaxations from random starts, short hot dynamics, ligands placed anew and hops of anions. Only forms in which every ligand is whole and bonded to the reacting atom, and no other metal atom has moved by over 1.6 Å, were counted. Those counts include a deeper search, from new starts and with more moves of anions, for the surface with 2 NMe₂ on its Al atom and 2 F fewer, the surface with 3 NMe₂ on its Al atom and 3 F fewer and the surface without its Al atom and 3 F. The vacancy was also searched without the limit on moves. More starts were then made from these states' forms and their relatives' (with other ligands, or more or fewer, on this slab or a like one), and most were first relaxed and ranked with a second learned potential. Such a start led DFT to the given form of [the surface with 2 NMe₂ on its Al atom and 2 F fewer] and [the surface without its Al atom and 3 F, with its other metal atoms free to change sites]. This record's counts and times leave out that ranking, and the starts that weren't kept. Molecules' shapes and spins were searched with the learned potential OrbMol-v2. DFT relaxed the lowest one or few of each, and its own lowest is given. A lower form may exist.", "crystal": "The bulk crystal is AlF₃ in the space group R-3c, relaxed in r²SCAN+rVV10, with a 5×5×5 mesh of k-points."}, "known_errors": ["This sort missed our check against the temperatures at which chlorosilanes and TiCl₄ begin to etch fluoride powders, which tests only an order. Over 17 cases, the energy of an atom's whole removal from one flat face in r²SCAN+rVV10 put 28 of 38 like pairs (74%) in the measured order, where the mark was 75% and chance gives 50%. Those cases rest on seven slabs, and no other ligand or sort of surface was tested.", "A search with twice the effort and another seed led DFT to a form of one of the changed surfaces over 0.1 eV lower in 11 of 46 repeated cases (by up to 1.33 eV). Those repeats were made without any deeper search. On halides, slabs with 1.5 to 2.1 times the atoms changed 12 cases' energies by 0.076 eV on average (2.1% of their mean size), and by at most 0.22. VASP, on the same structures and where it found the same total moments, changed 26 cases' energies by 0.035 eV on average (1.3% of their mean size), and by at most 0.18. A finer k-mesh changed 24 cases' energies by 0.007 eV on average (0.2% of their mean size), and by at most 0.08.", "With two or more ligands on the atom, one search alone can miss a far lower form. ", "Molecules and crystals passed our check of the changes between like cases, against measured or tabulated enthalpies, which include the vibrations that these energies lack. r²SCAN+rVV10's mean errors, with their shares of the enthalpies' mean size, were 0.17 eV (5%) for 19 sublimations of halides, 0.10 eV (9%) for 13 gaseous dimers and adducts, 0.31 eV (33%) for 9 gas reactions that each exchange two to four F for Cl (half of it from InF₃ alone) and 0.33 eV (35%) for 4 reactions that form gaseous acetylacetonates. In the first two groups its values mostly lie above the enthalpies. On r²SCAN+rVV10's structures the four shares were 4, 8, 50 and 52% in HSE06-D3(BJ); 11, 10, 39 and 46% in rev-vdW-DF2; 43, 42, 41 and 53% in RPBE; 4, 5, 35 and 24% in ωB97M-V.", "Energies are electronic ones, extrapolated to no smearing, with no zero-point, thermal or entropy terms and no spin–orbit coupling. They hold for this slab and coverage, and the slab's size wasn't varied for this case.", "These are differences between minima. No barrier was calculated, nor any decomposition of the ligands, and each gas is the one written molecule, though some would condense or form larger ones."], "values": [{"quantity": "energy to take up the last ligand from its acid", "definition": "[the surface with 2 NMe₂ on its Al atom and 2 F fewer] + HNMe₂ → [the surface with 3 NMe₂ on its Al atom and 3 F fewer] + HF", "eV": {"r²SCAN+rVV10": 1.57, "HSE06-D3(BJ)": 1.25, "rev-vdW-DF2": 1.28, "ωB97M-V": 1.45}}, {"quantity": "energy for the atom to leave with its ligands", "definition": "[the surface with 3 NMe₂ on its Al atom and 3 F fewer] → [the surface without its Al atom and 3 F] + Al(NMe₂)₃", "eV": {"r²SCAN+rVV10": 4.47, "HSE06-D3(BJ)": 4.13, "rev-vdW-DF2": 3.75, "RPBE": 1.22, "ωB97M-V": 4.46}, "agreement": "The 4 methods with dispersion agree on the sign, and span 0.72 eV, or 16% of r²SCAN+rVV10's value. RPBE, without dispersion, has the same sign as r²SCAN+rVV10."}, {"quantity": "energy for the atom to leave as its plain halide", "definition": "[the starting surface] → [the surface without its Al atom and 3 F] + AlF₃", "eV": {"r²SCAN+rVV10": 5.7, "HSE06-D3(BJ)": 5.23, "rev-vdW-DF2": 4.76, "RPBE": 3.24, "ωB97M-V": 5.46}, "agreement": "The 4 methods with dispersion agree on the sign, and span 0.94 eV, or 16% of r²SCAN+rVV10's value. RPBE, without dispersion, has the same sign as r²SCAN+rVV10."}, {"quantity": "energy of the whole removal from this site", "definition": "[the starting surface] + 3 HNMe₂ → [the surface without its Al atom and 3 F] + Al(NMe₂)₃ + 3 HF", "eV": {"r²SCAN+rVV10": 8.87, "HSE06-D3(BJ)": 8.21, "rev-vdW-DF2": 7.78, "RPBE": 6.63, "ωB97M-V": 8.54}, "agreement": "The 4 methods with dispersion agree on the sign, and span 1.09 eV, or 12% of r²SCAN+rVV10's value. RPBE, without dispersion, has the same sign as r²SCAN+rVV10."}, {"quantity": "energy of the vacancy's healing", "definition": "[the surface without its Al atom and 3 F] → [the surface without its Al atom and 3 F, with its other metal atoms free to change sites]", "eV": {"r²SCAN+rVV10": -0.71, "HSE06-D3(BJ)": -0.54, "rev-vdW-DF2": -0.72, "RPBE": -0.78, "ωB97M-V": -0.74}, "agreement": "The 4 methods with dispersion agree on the sign, and span 0.20 eV, or 28% of r²SCAN+rVV10's value. RPBE, without dispersion, has the same sign as r²SCAN+rVV10."}, {"quantity": "energy of the whole removal from the bulk crystal", "definition": "[one Al atom's share of the bulk crystal] + 3 HNMe₂ → Al(NMe₂)₃ + 3 HF", "eV": {"r²SCAN+rVV10": 6.61, "HSE06-D3(BJ)": 6.12, "rev-vdW-DF2": 5.85, "RPBE": 5.2, "ωB97M-V": 6.34}, "agreement": "The 4 methods with dispersion agree on the sign, and span 0.76 eV, or 11% of r²SCAN+rVV10's value. RPBE, without dispersion, has the same sign as r²SCAN+rVV10."}, {"quantity": "dimerisation energy of the product", "definition": "2 Al(NMe₂)₃ → (Al(NMe₂)₃)₂", "eV": {"r²SCAN+rVV10": -2.11, "HSE06-D3(BJ)": -2.09, "rev-vdW-DF2": -1.89, "RPBE": -0.83, "ωB97M-V": -2.14}, "agreement": "The 4 methods with dispersion agree on the sign, and span 0.25 eV, or 12% of r²SCAN+rVV10's value. RPBE, without dispersion, has the same sign as r²SCAN+rVV10."}, {"quantity": "energy to take up the last ligand from another reagent", "definition": "[the surface with 2 NMe₂ on its Al atom and 2 F fewer] + Ga(NMe₂)₃ → [the surface with 3 NMe₂ on its Al atom and 3 F fewer] + GaF(NMe₂)₂", "eV": {"r²SCAN+rVV10": 0.84, "HSE06-D3(BJ)": 0.57, "ωB97M-V": 0.75}}, {"quantity": "energy of the whole removal from this site by that reagent", "definition": "[the starting surface] + 3 Ga(NMe₂)₃ → [the surface without its Al atom and 3 F] + Al(NMe₂)₃ + 3 GaF(NMe₂)₂", "eV": {"r²SCAN+rVV10": 6.67, "HSE06-D3(BJ)": 6.16, "rev-vdW-DF2": 5.7, "RPBE": 3.89, "ωB97M-V": 6.45}, "agreement": "The 4 methods with dispersion agree on the sign, and span 0.97 eV, or 15% of r²SCAN+rVV10's value. RPBE, without dispersion, has the same sign as r²SCAN+rVV10."}], "notes": ["In the search for the surface with 2 NMe₂ on its Al atom and 2 F fewer, the learned potential met a form 1.97 eV below the given one, in which a ligand broke up or bonded to another atom than a metal's, and which DFT didn't calculate. That form was passed over, so the state may be metastable.", "In the search for the surface with 3 NMe₂ on its Al atom and 3 F fewer, the learned potential met a form 1.60 eV below its own lowest, in which a ligand broke up or bonded to another atom than a metal's, and which DFT didn't calculate. That form was passed over, so the state may be metastable.", "With 3 NMe₂, the Al atom has moved 3.5 Å from its site, and is already partly removed.", "The energies of leaving and removal are to the vacancy at the atom's own site. Adding the energy of healing gives them once its neighbours have moved."], "states": {"about": "All of these are r²SCAN+rVV10's, unless a key names another method. An atom's number is its place in the cell, and a bonded neighbour is any atom within about 1.3 times the sum of the covalent radii. A slab's gap and edges are those of the whole thin slab at its k-points, surface states and underside included, so they aren't the material's own. Where a molecule has no bound empty level, its LUMO is a state of its box. The dipole is the whole cell's, and is positive where its positive end is on top. Numbers differ from state to state. Positions are those of the reacting atom, its ligands and their bonded neighbours, or of the atoms around a vacancy, with the vacuum along +z.", "each": [{"state": "the starting surface", "formula": "Al₄₈F₁₄₄", "bonded_neighbours_Å": {"Al16": "F102 1.73, F103 1.75, F101 1.76, F100 1.76, F104 1.76"}, "bonds_that_tie_it_to_the_surface_Å": {"Al16": [1.73, 1.75, 1.76, 1.76, 1.76]}, "bader_charges_e": {"Al16": 2.66}, "gap_eV": {"r²SCAN+rVV10": 6.76, "HSE06-D3(BJ)": 8.2}, "band_edges_from_the_vacuum_eV": {"r²SCAN+rVV10": {"highest_filled": -10.18, "lowest_empty": -3.42}, "HSE06-D3(BJ)": {"highest_filled": -11.37, "lowest_empty": -3.17}}, "dipole_e_Å": 0.0, "positions_Å": "Al16 10.92 3.88 14.53; F100 12.66 4.09 14.42; F101 10.80 5.52 15.13; F102 10.51 4.20 12.88; F103 9.29 3.56 15.10; F104 11.20 2.14 14.41"}, {"state": "the surface with 2 NMe₂ on its Al atom and 2 F fewer", "formula": "Al₄₈C₄H₁₂N₂F₁₄₂", "other_starts_relaxed_by_dft_lie_higher_by_eV": [0.18, 0.19, 0.82, 0.82, 0.98], "bonded_neighbours_Å": {"Al16": "F102 1.79, F100 1.83, F103 1.86, F101 1.93, N191 2.03, N200 2.28"}, "bonds_that_tie_it_to_the_surface_Å": {"Al16": [1.79, 1.83, 1.86, 1.93]}, "ligands'_bonds_to_metal_atoms_Å": ["NMe₂: N191–Al15 2.06, N191–Al16 2.03", "NMe₂: N200–Al16 2.28, N200–Al18 1.99"], "rise_from_its_starting_place_Å": 0.36, "bader_charges_e": {"Al16": 2.59, "N191": -1.49, "N200": -1.45, "sum over the ligands": -1.52}, "gap_eV": {"r²SCAN+rVV10": 4.77, "HSE06-D3(BJ)": 5.73}, "dipole_e_Å": 1.02}, {"state": "the surface with 3 NMe₂ on its Al atom and 3 F fewer", "formula": "Al₄₈C₆H₁₈N₃F₁₄₁", "other_starts_relaxed_by_dft_lie_higher_by_eV": [0.02, 0.25, 0.35, 0.42], "bonded_neighbours_Å": {"Al16": "N199 1.78, N208 1.91, N190 1.95, F177 1.78"}, "bonds_that_tie_it_to_the_surface_Å": {"Al16": [1.78]}, "ligands'_bonds_to_metal_atoms_Å": ["NMe₂: N190–Al16 1.95, N190–Al18 1.92", "NMe₂: N199–Al16 1.78", "NMe₂: N208–Al16 1.91, N208–Al17 2.00"], "rise_from_its_starting_place_Å": 2.4, "bader_charges_e": {"Al16": 2.53, "N190": -1.57, "N199": -1.5, "N208": -1.55, "sum over the ligands": -2.35}, "gap_eV": {"r²SCAN+rVV10": 3.56, "HSE06-D3(BJ)": 4.51}, "band_edges_from_the_vacuum_eV": {"r²SCAN+rVV10": {"highest_filled": -5.58, "lowest_empty": -2.02}, "HSE06-D3(BJ)": {"highest_filled": -6.27, "lowest_empty": -1.76}}, "dipole_e_Å": 1.71, "positions_Å": "Al16 8.96 2.16 16.93; Al17 7.31 0.40 14.76; Al18 10.79 0.34 14.80; F177 8.37 3.49 15.90; N190 10.68 1.68 16.17; C191 11.65 1.54 17.30; C192 11.07 2.89 15.36; H193 11.51 0.58 17.80; H194 11.50 2.35 18.01; H195 12.67 1.60 16.94; H196 10.39 3.04 14.52; H197 11.07 3.80 15.98; H198 12.08 2.78 14.97; N199 9.05 2.91 18.54; C200 9.45 2.24 19.76; C201 8.62 4.27 18.82; H202 9.82 1.23 19.57; H203 8.61 2.16 20.47; H204 10.25 2.79 20.28; H205 9.42 4.84 19.32; H206 7.75 4.29 19.49; H207 8.37 4.81 17.91; N208 7.77 0.69 16.69; C209 6.53 0.99 17.49; C210 8.44 -0.45 17.40; H211 5.96 1.80 17.03; H212 6.81 1.28 18.50; H213 5.89 0.11 17.53; H214 9.38 -0.72 16.93; H215 7.80 -1.33 17.40; H216 8.63 -0.17 18.44"}, {"state": "HNMe₂", "formula": "C₂H₇N", "bonded_neighbours_Å": {"H1": "N2 1.01"}, "bader_charges_e": {"H1": 0.34, "N2": -1.03}}, {"state": "HF", "formula": "HF", "bonded_neighbours_Å": {"H1": "F2 0.92"}, "bader_charges_e": {"H1": 0.72, "F2": -0.72}}, {"state": "the surface without its Al atom and 3 F", "formula": "Al₄₇F₁₄₁", "other_starts_relaxed_by_dft_lie_higher_by_eV": [0.11, 0.18, 0.31], "bonded_neighbours_Å": {"F100": "Al14 1.70", "F101": "Al17 1.64", "Al35": "F176 1.64, F146 1.74, F91 1.78, F103 1.85, F141 1.87", "Al15": "F174 1.64, F98 1.77, F97 1.80, F99 1.82, F137 1.84", "Al17": "F101 1.64, F60 1.76, F114 1.81, F64 1.83, F102 1.83", "Al44": "F179 1.64, F171 1.72, F166 1.77, F167 1.85, F172 1.88", "F99": "Al43 1.78, Al15 1.82", "Al43": "F170 1.73, F168 1.75, F172 1.76, F169 1.77, F99 1.78"}, "gap_eV": {"r²SCAN+rVV10": 6.02, "HSE06-D3(BJ)": 7.42}, "dipole_e_Å": 0.46, "positions_Å": "Al15 11.12 7.30 14.75; Al17 10.87 0.34 14.80; Al35 7.53 3.87 14.70; Al43 14.56 7.33 14.50; Al44 14.53 3.80 14.86; F99 12.89 7.02 15.03; F100 10.51 4.28 12.85; F101 11.01 1.89 15.33"}, {"state": "Al(NMe₂)₃", "formula": "AlC₆H₁₈N₃", "bonded_neighbours_Å": {"Al1": "N11 1.78, N2 1.78, N20 1.78"}, "bader_charges_e": {"Al1": 2.46, "N2": -1.51, "N11": -1.51, "N20": -1.51}, "homo_lumo_gap_eV": {"r²SCAN+rVV10": 4.44, "HSE06-D3(BJ)": 4.93}, "positions_Å": "Al1 9.42 9.29 8.79; N2 8.18 8.22 9.48; C3 6.86 8.66 9.86; C4 8.38 6.81 9.74; H5 6.66 8.48 10.93; H6 6.08 8.13 9.30; H7 6.73 9.73 9.68; H8 7.65 6.20 9.20; H9 8.27 6.58 10.81; H10 9.38 6.50 9.43; N11 8.94 10.73 7.86; C12 9.74 11.92 7.73; C13 7.69 10.84 7.14; H14 10.67 11.83 8.30; H15 9.21 12.81 8.11; H16 10.01 12.13 6.69; H17 7.10 9.93 7.23; H18 7.07 11.67 7.52; H19 7.86 11.03 6.07; N20 11.15 8.92 9.02; C21 12.19 9.33 8.11; C22 11.67 8.19 10.15; H23 12.75 8.46 7.72; H24 12.93 9.99 8.59; H25 11.77 9.86 7.25; H26 12.40 8.78 10.71; H27 12.18 7.26 9.83; H28 10.87 7.91 10.84"}, {"state": "AlF₃", "formula": "AlF₃", "bonded_neighbours_Å": {"Al1": "F4 1.63, F3 1.63, F2 1.63"}, "bader_charges_e": {"Al1": 2.6, "F4": -0.87}}, {"state": "the surface without its Al atom and 3 F, with its other metal atoms free to change sites", "formula": "Al₄₇F₁₄₁", "other_starts_relaxed_by_dft_lie_higher_by_eV": [0.34, 0.46, 0.76, 0.89], "bonded_neighbours_Å": {"Al44": "F101 1.77, F100 1.78, F99 1.81, F91 1.90, F102 1.93, F142 1.97", "F102": "Al17 1.89, Al44 1.93", "F99": "Al44 1.81, Al15 1.90", "F100": "Al44 1.78, Al14 1.80", "F101": "Al44 1.77, Al35 1.84", "Al35": "F177 1.63, F175 1.81, F104 1.82, F178 1.83, F101 1.84", "Al16": "F136 1.76, F149 1.78, F105 1.80, F178 1.82, F104 1.82, F103 1.83", "Al33": "F171 1.63, F148 1.77, F147 1.80, F172 1.81, F166 1.89"}, "gap_eV": {"r²SCAN+rVV10": 6.68, "HSE06-D3(BJ)": 8.1}, "dipole_e_Å": 0.27}, {"state": "(Al(NMe₂)₃)₂", "formula": "Al₂C₁₂H₃₆N₆", "other_starts_relaxed_by_dft_lie_higher_by_eV": [0.15], "bonded_neighbours_Å": {"Al1": "N11 1.80, N20 1.80, N48 1.96, N2 1.96", "Al29": "N30 1.81, N39 1.81, N2 1.97, N48 1.98"}, "bader_charges_e": {"Al1": 2.5, "Al29": 2.5, "N48": -1.54}}, {"state": "Ga(NMe₂)₃", "formula": "GaC₆H₁₈N₃", "bonded_neighbours_Å": {"Ga1": "N11 1.81, N20 1.81, N2 1.81"}, "bader_charges_e": {"Ga1": 1.65, "N20": -1.27}}, {"state": "GaF(NMe₂)₂", "formula": "GaC₄H₁₂N₂F", "bonded_neighbours_Å": {"Ga1": "F2 1.76, N3 1.79, N12 1.79"}, "bader_charges_e": {"Ga1": 1.75, "F2": -0.75, "N12": -1.28}}]}, "run_times": ["r²SCAN+rVV10 relaxation in our DFT code, with the learned potential PET-MAD choosing the steps, 21 runs (188 to 216 atoms): 57 to 554 s each on 16 vCPUs (AMD EPYC, AMD EPYC 9755, Intel Xeon, Intel Xeon 6975P-C).", "r²SCAN+rVV10 single point in our DFT code, with a search for lower electronic states, 21 runs (188 to 216 atoms): 75 to 373 s each on 16 vCPUs (AMD EPYC, AMD EPYC 9755, Intel Xeon, Intel Xeon 6975P-C).", "search for low forms with the learned potential PET-MAD and D3(BJ), 7 runs (188 to 216 atoms): 2,092 to 7,490 s each on 16 vCPUs (AMD EPYC, Intel Xeon).", "search for low forms with the learned potential PET-MAD and D3(BJ), 3 runs (188 to 192 atoms): 2,976 to 3,801 s each on 32 vCPUs (AMD EPYC).", "rev-vdW-DF2 single point in our DFT code, with a search for lower electronic states, 5 runs (188 to 216 atoms): 57 to 183 s each on 16 vCPUs (AMD EPYC, AMD EPYC 9755).", "RPBE single point in our DFT code, with a search for lower electronic states, 5 runs (188 to 216 atoms): 40 to 184 s each on 16 vCPUs (AMD EPYC, AMD EPYC 9755, Intel Xeon).", "HSE06-D3(BJ) single point in our DFT code, with a search for lower electronic states, 2 runs (188 to 192 atoms): 16 to 24 s each on one H200.", "ωB97M-V single point in our DFT code, with a search for lower electronic states, 2 runs (188 to 192 atoms): 45 to 52 s each on one H200.", "HSE06-D3(BJ) single point in our DFT code, with a search for lower electronic states, 2 runs (188 to 208 atoms): 29 to 32 s each on one H100.", "ωB97M-V single point in our DFT code, with a search for lower electronic states, 2 runs (188 to 208 atoms): 46 to 50 s each on one H100.", "HSE06-D3(BJ) single point in our DFT code, with a search for lower electronic states (216 atoms): 484 s on 16 vCPUs (AMD EPYC).", "a run of our DFT code that needed more memory, 2 runs (56 to 216 atoms): 200 to 1,380 s each on 16 vCPUs (Intel Xeon).", "ωB97M-V single point in our DFT code, with a search for lower electronic states (216 atoms): 2,458 s on 32 vCPUs (Intel Xeon).", "search for a molecule's low forms with the learned potential OrbMol-v2, 7 runs (2 to 55 atoms): 16 to 375 s each on 8 vCPUs (AMD EPYC, Intel Xeon).", "r²SCAN+rVV10 relaxation of a molecule in our DFT code, with the learned potential OrbMol-v2 choosing the steps, 8 runs (2 to 56 atoms): 12 to 171 s each on 16 vCPUs (AMD EPYC, Intel Xeon).", "r²SCAN+rVV10 single point of a molecule in our DFT code, with a search for lower electronic states, 3 runs (2 to 10 atoms): 29 to 39 s each on 8 vCPUs (AMD EPYC).", "rev-vdW-DF2 single point of a molecule in our DFT code, with a search for lower electronic states, 3 runs (2 to 10 atoms): 18 to 26 s each on 8 vCPUs (AMD EPYC).", "RPBE single point of a molecule in our DFT code, with a search for lower electronic states, 3 runs (2 to 10 atoms): 9 to 13 s each on 8 vCPUs (AMD EPYC).", "HSE06-D3(BJ) single point of a molecule in our DFT code, with a search for lower electronic states, 3 runs (2 to 10 atoms): 19 to 29 s each on 8 vCPUs (AMD EPYC).", "ωB97M-V single point of a molecule in our DFT code, with a search for lower electronic states, 3 runs (2 to 10 atoms): 63 to 83 s each on 8 vCPUs (AMD EPYC).", "r²SCAN+rVV10 single point of a molecule in our DFT code, with a search for lower electronic states, 5 runs (20 to 56 atoms): 36 to 66 s each on 16 vCPUs (AMD EPYC).", "rev-vdW-DF2 single point of a molecule in our DFT code, with a search for lower electronic states, 4 runs (20 to 56 atoms): 24 to 46 s each on 16 vCPUs (AMD EPYC).", "RPBE single point of a molecule in our DFT code, with a search for lower electronic states, 4 runs (20 to 56 atoms): 14 to 21 s each on 16 vCPUs (AMD EPYC).", "HSE06-D3(BJ) single point of a molecule in our DFT code, with a search for lower electronic states, 3 runs (20 to 28 atoms): 13 to 15 s each on one H200.", "ωB97M-V single point of a molecule in our DFT code, with a search for lower electronic states, 3 runs (20 to 28 atoms): 16 to 29 s each on one H200.", "HSE06-D3(BJ) single point of a molecule in our DFT code, with a search for lower electronic states (56 atoms): 274 s on 16 vCPUs (AMD EPYC).", "ωB97M-V single point of a molecule in our DFT code, with a search for lower electronic states (56 atoms): 205 s on 32 vCPUs (Intel Xeon).", "r²SCAN+rVV10 single point of the bulk crystal in our DFT code, with a search for lower electronic states (8 atoms): 4 s on 16 vCPUs (AMD EPYC).", "rev-vdW-DF2 single point of the bulk crystal in our DFT code, with a search for lower electronic states (8 atoms): 4 s on 16 vCPUs (AMD EPYC).", "RPBE single point of the bulk crystal in our DFT code, with a search for lower electronic states (8 atoms): 3 s on 16 vCPUs (AMD EPYC).", "HSE06-D3(BJ) single point of the bulk crystal in our DFT code, with a search for lower electronic states (8 atoms): 42 s on 16 vCPUs (AMD EPYC).", "ωB97M-V single point of the bulk crystal in our DFT code, with a search for lower electronic states (8 atoms): 23 s on one H200."]}